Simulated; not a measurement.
{"formula": "YNiAl2", "space_group": "Cmcm", "property": "cell", "units": {"volume": "Å³ per atom", "a": "Å", "b": "Å", "c": "Å"}, "notes": ["A calculated cell leaves out zero-point and thermal expansion, unless its method names them.", "The starting structure is a calculated one from the Materials Project, with 8 atoms in the primitive cell.", "A method without structure_from relaxed the crystal itself. Its time sums all of its runs on this crystal, with any search of magnetic orders. A method with structure_from starts from that ground state, whose runs its time leaves out, and so does one with relaxed_again_from, which then relaxes the crystal by its own method. Runs on elements and free atoms, which many crystals share, are mostly left out too. Machines differ, so like runs' times can differ severalfold. K-points are counted before symmetry."], "calculated": {"learned potentials": [{"method": "MACE-MPA-0 (a learned potential that was trained on PBE), at its own relaxed structure and not DFT's", "program": "UPET 0.3.1; MACE 0.3.16; ASE 3.30", "calculation": "a look by learned potentials", "values": {"volume": 17.84}, "vCPU_hours": 0.66, "longest_run": "The learned potentials MACE-MPA-0, PET-MAD, PET-OMat and PET-OMATPES, relaxation in each (24 atoms): 45 s on 4 vCPUs (AMD EPYC)", "time_is_shared_with": ["PET-OMATPES", "PET-OMat"]}, {"method": "PET-OMat (a learned potential that was trained on PBE), at its own relaxed structure and not DFT's", "program": "UPET 0.3.1; MACE 0.3.16; ASE 3.30", "calculation": "a look by learned potentials", "values": {"volume": 17.8}, "vCPU_hours": 0.66, "longest_run": "The learned potentials MACE-MPA-0, PET-MAD, PET-OMat and PET-OMATPES, relaxation in each (24 atoms): 45 s on 4 vCPUs (AMD EPYC)", "time_is_shared_with": ["PET-OMATPES", "MACE-MPA-0"]}, {"method": "PET-OMATPES (a learned potential that was trained on r²SCAN), at its own relaxed structure and not DFT's", "program": "UPET 0.3.1; MACE 0.3.16; ASE 3.30", "calculation": "a look by learned potentials", "values": {"volume": 17.73}, "vCPU_hours": 0.66, "longest_run": "The learned potentials MACE-MPA-0, PET-MAD, PET-OMat and PET-OMATPES, relaxation in each (24 atoms): 45 s on 4 vCPUs (AMD EPYC)", "time_is_shared_with": ["PET-OMat", "MACE-MPA-0"]}], "the local density approximation": [{"method": "LDA", "program": "our DFT code", "values": {"volume": 16.86, "a": 3.978, "b": 10.065, "c": 6.735}, "vCPU_hours": 0.18, "longest_run": "Our DFT code, LDA single point (16 atoms, 120 k-points, spin-polarised, light settings): 14 s on 4 vCPUs (AMD EPYC)"}], "GGAs": [{"method": "BLYP", "program": "our DFT code", "values": {"volume": 18.54, "a": 4.081, "b": 10.493, "c": 6.928}, "vCPU_hours": 0.47, "longest_run": "Our DFT code, BLYP single point (16 atoms, 150 k-points, spin-polarised, light settings): 45 s on 16 vCPUs (Intel Xeon)"}, {"method": "PBE", "program": "VASP 6.6.1", "values": {"volume": 17.92, "a": 4.051, "b": 10.292, "c": 6.879}}, {"method": "PBE", "program": "our DFT code", "values": {"volume": 17.92, "a": 4.057, "b": 10.279, "c": 6.876}, "vCPU_hours": 0.22, "longest_run": "Our DFT code, PBE relaxation (8 atoms, 300 k-points, 6 steps): 14 s on 4 vCPUs (AMD EPYC)"}, {"method": "PBEsol", "program": "our DFT code", "values": {"volume": 17.35, "a": 4.019, "b": 10.144, "c": 6.809}, "vCPU_hours": 0.36, "longest_run": "Our DFT code, PBEsol single point (16 atoms, 150 k-points, spin-polarised, light settings): 36 s on 16 vCPUs (Intel Xeon)"}, {"method": "PBEsol", "program": "VASP 6.6.1", "values": {"volume": 17.33, "a": 4.014, "b": 10.153, "c": 6.806}}, {"method": "revPBE", "program": "our DFT code", "values": {"volume": 18.25, "a": 4.08, "b": 10.342, "c": 6.921}, "vCPU_hours": 0.41, "longest_run": "Our DFT code, revPBE single point (16 atoms, 150 k-points, spin-polarised, light settings): 32 s on 16 vCPUs (Intel Xeon)"}, {"method": "RPBE", "program": "our DFT code", "values": {"volume": 18.37, "a": 4.088, "b": 10.367, "c": 6.936}, "vCPU_hours": 0.21, "longest_run": "Our DFT code, RPBE relaxation (8 atoms, 300 k-points, 6 steps): 16 s on 4 vCPUs (AMD EPYC)"}], "GGAs with dispersion forces": [{"method": "BEEF-vdW", "program": "VASP 6.6.1", "values": {"volume": 17.96, "a": 4.076, "b": 10.257, "c": 6.872}}, {"method": "optB86b-vdW", "program": "VASP 6.6.1", "values": {"volume": 17.65, "a": 4.034, "b": 10.222, "c": 6.847}}, {"method": "PBE+D3", "program": "our DFT code", "values": {"volume": 17.25, "a": 4.023, "b": 10.1, "c": 6.794}, "vCPU_hours": 0.21, "longest_run": "Our DFT code, PBE+D3 single point (16 atoms, 120 k-points, spin-polarised, light settings): 14 s on 4 vCPUs (AMD EPYC)"}, {"method": "rev-vdW-DF2", "program": "VASP 6.6.1", "values": {"volume": 17.66, "a": 4.035, "b": 10.23, "c": 6.845}}, {"method": "revPBE+D3", "program": "our DFT code", "values": {"volume": 16.99, "a": 4.02, "b": 10.008, "c": 6.759}, "vCPU_hours": 0.22, "longest_run": "Our DFT code, revPBE+D3 relaxation (8 atoms, 300 k-points, 7 steps): 15 s on 4 vCPUs (AMD EPYC)"}, {"method": "rVV10", "program": "VASP 6.6.1", "values": {"volume": 18.0, "a": 4.07, "b": 10.29, "c": 6.877}}, {"method": "vdW-DF-cx", "program": "VASP 6.6.1", "values": {"volume": 17.49, "a": 4.032, "b": 10.164, "c": 6.827}}, {"method": "vdW-DF2", "program": "VASP 6.6.1", "values": {"volume": 18.66, "a": 4.112, "b": 10.455, "c": 6.945}}, {"method": "vdW-DF3-opt2", "program": "VASP 6.6.1", "values": {"volume": 17.6, "a": 4.029, "b": 10.219, "c": 6.839}}], "meta-GGAs": [{"method": "LAK", "program": "VASP 6.6.1", "values": {"volume": 18.15, "a": 4.069, "b": 10.397, "c": 6.865}}, {"method": "MS2", "program": "VASP 6.6.1", "values": {"volume": 17.51, "a": 4.014, "b": 10.222, "c": 6.829}}, {"method": "revTPSS", "program": "VASP 6.6.1", "values": {"volume": 17.45, "a": 4.018, "b": 10.188, "c": 6.82}}, {"method": "r²SCAN", "program": "our DFT code", "values": {"volume": 17.73, "a": 4.031, "b": 10.296, "c": 6.835}, "vCPU_hours": 0.37, "longest_run": "Our DFT code, r²SCAN single point (16 atoms, 150 k-points, spin-polarised, light settings): 55 s on 4 vCPUs (Intel Xeon Platinum 8488C)"}, {"method": "r²SCAN", "program": "VASP 6.6.1", "values": {"volume": 17.71, "a": 4.025, "b": 10.311, "c": 6.827}}, {"method": "r²SCAN", "program": "ABINIT 10.8.3", "values": {"volume": 17.74, "a": 4.028, "b": 10.309, "c": 6.837}}, {"method": "r²SCAN+D3", "program": "our DFT code", "values": {"volume": 17.43, "a": 4.01, "b": 10.22, "c": 6.803}, "vCPU_hours": 0.61, "longest_run": "Our DFT code, r²SCAN+D3 single point (16 atoms, 150 k-points, spin-polarised, light settings): 50 s on 16 vCPUs (Intel Xeon)"}, {"method": "r²SCAN+D4", "program": "our DFT code", "values": {"volume": 17.55, "a": 4.022, "b": 10.248, "c": 6.814}, "vCPU_hours": 0.37, "longest_run": "Our DFT code, r²SCAN+D4 single point (16 atoms, 150 k-points, spin-polarised, light settings): 13 s on 16 vCPUs (AMD EPYC)"}, {"method": "r²SCAN+rVV10", "program": "our DFT code", "values": {"volume": 17.59, "a": 4.025, "b": 10.254, "c": 6.819}, "vCPU_hours": 0.49, "longest_run": "Our DFT code, r²SCAN+rVV10 single point (16 atoms, 150 k-points, spin-polarised, light settings): 43 s on 16 vCPUs (Intel Xeon)"}], "hybrid functionals": [{"method": "B3LYP", "program": "our DFT code", "values": {"volume": 18.13, "a": 4.025, "b": 10.486, "c": 6.873}, "vCPU_hours": 3.4, "longest_run": "Our DFT code, B3LYP relaxation (8 atoms, 96 k-points, 6 steps): 5.5 min on 16 vCPUs (AMD EPYC)"}, {"method": "HSE06", "program": "our DFT code", "values": {"volume": 17.7, "a": 4.009, "b": 10.325, "c": 6.841}, "vCPU_hours": 3.8, "longest_run": "Our DFT code, HSE06 single point (8 atoms, 96 k-points, spin-polarised): 5.5 min on 16 vCPUs (Intel Xeon)"}, {"method": "HSE06+D3", "program": "our DFT code", "values": {"volume": 16.83, "a": 3.967, "b": 10.086, "c": 6.729}, "vCPU_hours": 3.2, "longest_run": "Our DFT code, HSE06+D3 relaxation (8 atoms, 96 k-points, 7 steps): 5.0 min on 16 vCPUs (AMD EPYC)"}, {"method": "HSEsol", "program": "our DFT code", "values": {"volume": 17.3, "a": 3.982, "b": 10.231, "c": 6.793}, "vCPU_hours": 2.6, "longest_run": "Our DFT code, HSEsol relaxation (8 atoms, 96 k-points, 7 steps): 3.3 min on 16 vCPUs (AMD EPYC)"}, {"method": "PBE0", "program": "our DFT code", "values": {"volume": 17.65, "a": 4.027, "b": 10.299, "c": 6.811}, "vCPU_hours": 5.7, "longest_run": "Our DFT code, PBE0 single point (8 atoms, 96 k-points, spin-polarised): 11 min on 16 vCPUs (Intel Xeon)"}, {"method": "r²SCAN0", "program": "our DFT code", "values": {"volume": 17.57, "a": 4.009, "b": 10.318, "c": 6.795}, "vCPU_hours": 5.5, "longest_run": "Our DFT code, r²SCAN0 single point (8 atoms, 96 k-points, spin-polarised): 6.7 min on 16 vCPUs (Intel Xeon)"}, {"method": "r²SCANh", "program": "our DFT code", "values": {"volume": 17.66, "a": 4.017, "b": 10.317, "c": 6.817}, "vCPU_hours": 3.9, "longest_run": "Our DFT code, r²SCANh relaxation (8 atoms, 96 k-points, 5 steps): 7.4 min on 16 vCPUs (Intel Xeon)"}]}, "without_a_value": [{"methods": ["AM05 in VASP"], "why": "Our set-up doesn't run it."}, {"methods": ["optB88-vdW in VASP"], "why": "Our set-up doesn't run it."}, {"methods": ["PBE+U in our DFT code"], "why": "Our set-up doesn't run it: PBE+U's Hubbard U and elements' energies were fitted to oxides, and don't hold in an alloy."}, {"methods": ["SCAN in VASP"], "why": "Our set-up doesn't run it."}, {"methods": ["r²SCAN-L in VASP"], "why": "Our set-up doesn't run it."}, {"methods": ["OFR2 in VASP"], "why": "Our set-up doesn't run it."}]}